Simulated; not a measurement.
{"formula": "CsLiPuSe3", "space_group": "Cmcm", "property": "refractive index and optical absorption", "method": {"name": "r²SCAN+rVV10 by independent particles, moved to HSE06's gap, without excitons, local fields, phonons or spin–orbit coupling", "program": "dft", "known_error": "We have no test on magnets, and in our tests on 54 other crystals with direct gaps over 1.2 eV, it missed the refractive index measured below the gap by 3% on average."}, "notes": ["Spin–orbit coupling, which is left out, splits a partly filled f shell, and may change the gap and this spectrum markedly.", "The onsets share the error of HSE06's gap. We have no test on such magnets, and in our tests on four magnetic dioxides of actinides HSE06 missed the measured gap by 0.3 eV on average.", "The remaining notes are on the crystal's structure and ground state.", "A partly filled 5f shell has several states in r²SCAN, and a calculation can end in one that is up to 0.1 eV per atom above the lowest, with another gap and another ranking of the magnetic orders.", "r²SCAN puts the filled 5f levels of plutonium too high and the empty ones too low, so the real gap may be much wider than r²SCAN's.", "The ground state's band edges weren't searched for again with spin–orbit coupling, so its gap with that may be too wide. The ground state's two gaps alone don't show whether spin–orbit coupling has inverted the bands.", "r²SCAN+rVV10 can choose the wrong magnetic order, or give one to a crystal that really has none."], "caution": "Some of these results are doubtful; see the notes after them.", "values": {"refractive_index_at_long_wavelengths": 2.56, "electronic_permittivity": 6.53, "refractive_index_at_589_nm": 2.41, "refractive_index_at_589_nm_by_polarisation": {"along a": 2.68, "along b": 2.37, "along c": 2.41}, "birefringence_at_long_wavelengths": 0.505, "birefringence_at_589_nm": 0.311, "abbe_number": null, "onset_of_direct_absorption_at_1_per_μm_eV": 1.63, "onset_above_band_gap_eV": 0.55, "onset_of_direct_absorption_at_10_per_μm_eV": 1.7, "direct_absorption_at_589_nm_per_μm": 23, "efficiency_of_an_ideal_solar_cell_0.5_μm_thick_by_direct_absorption_percent": 17.8}, "structure": {"cell": {"a": 4.259, "b": 15.264, "c": 10.925}, "sites": [["Cs", "4c", 0, 0.2594, 0.25], ["Li", "4c", 0, 0.5398, 0.25], ["Pu", "4a", 0, 0, 0], ["Se", "4c", 0, 0.9504, 0.25], ["Se", "8f", 0, 0.3825, 0.5468]], "relaxed_in": "r²SCAN+rVV10", "starting_structure": "a calculated one from the Open Quantum Materials Database"}, "ground_state": {"method": "r²SCAN+rVV10", "program": "dft", "energy_above_hull_meV_per_atom": 0, "magnetic_order": "antiferromagnetic", "kind_of_order_is_decided_in_this_method": false}, "notes_on_the_results": {"notes": ["Every transition is moved up by 0.80 eV, which makes the least direct gap 1.36 eV, as in HSE06. The band gap in HSE06 is 1.07 eV, and without phonons nothing is absorbed between the two.", "The transition across r²SCAN+rVV10's least direct gap is forbidden or nearly so: its Kane energy 2|p|²/m is under 0.01 eV. The first transition at that point whose mean Kane energy is 1 eV or more lies 2.06 eV higher.", "Some polarisation reaches 1 per μm at 1.61 eV, and at 1.79 eV all of them do, a spread of 0.18 eV. By axis, it is first reached at 1.61 eV along a, 1.79 eV along b and 1.64 eV along c.", "Up to 8 eV, the mean ε₂, smoothed by 0.1 eV, has 5 peaks, of which the lowest in energy and the most prominent are 6.3 at 1.9 eV, 3.2 at 2.7 eV, 3.9 at 3.8 eV and 4.9 at 4.7 eV.", "Light of 589 nm lies above the direct gap, so the index there is the real part of a complex one, which we haven't tested and which can change fast with the wavelength. The mean index doesn't rise from 656 nm to 486, where it is 2.91 and 2.34, so it has no Abbe number.", "Sunlight (AM1.5G) offers 44.7 mA/cm² above the band gap of 1.07 eV, of which a film 500 nm thick on a mirror, with no reflection at its front, absorbs 25.2 by direct transitions. With only the radiative loss of a perfect absorber with that gap, a film's efficiency would be 17.8%. That is as uncertain as the absorption near the edge.", "The shift exceeds the gap that it corrects, so the strength of the absorption near the edge is uncertain. Where that absorption is strong, the index is uncertain too, even at long wavelengths. In a magnet one shift for all transitions is crude, and those within an ion's own shell, which colour many such crystals, are missing. With Pu, spin–orbit coupling could lower the edge by anything from almost nothing to about 1.2 eV, and no value from this spectrum is corrected for that. If p, d or f levels of Pu form a band edge, spin–orbit coupling mixes them, which can brighten a weak or forbidden transition, though not one that parity forbids, and can shrink the spread between polarisations. r²SCAN+rVV10 misplaces the f levels of Pu, so the transitions from or to them are unreliable.", "The remaining notes are on the crystal's structure and ground state.", "The ground state's moments on plutonium are the spins alone, without the orbital moments that spin–orbit coupling brings. The real moments on plutonium, and their order, may be quite different, or they may vanish.", "The magnetic order is undecided, since the lowest states are too close to rank with confidence."]}, "run_times": {"this_property": ["HSE06 single point with band energies, 2 runs (24 atoms, 12 k-points, bands at 8 k-points, spin-polarised): 27 to 49 min each on 32 vCPUs (Intel Xeon).", "PBEsol+U single point, 2 runs (24 atoms, 6 k-points, spin-polarised): 46 s to 6.0 min each on 4 vCPUs (Intel Xeon).", "PBEsol+U search for the lowest filling of the orbitals (24 atoms, 6 k-points, spin-polarised, light settings): 8.0 min on 4 vCPUs (Intel Xeon).", "r²SCAN+rVV10 single point with independent-particle optics, 2 runs (24 atoms, 60 k-points, spin-polarised): 5.3 min (1 k-point for the optics, 86 empty bands) and 66 min (173 empty bands, k·p interpolation between the k-points) on 16 vCPUs (Intel Xeon).", "Together these used 61 vCPU-hours."]}}